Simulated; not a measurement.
{"formula": "C8H21NO4S", "space_group": "P-1", "property": "electric field gradients and quadrupole couplings", "method": {"name": "r²SCAN+rVV10", "program": "dft", "known_error": "In our tests on 74 crystals, 83 quadrupole couplings of various elements lay typically 10% from the measured ones, and within 25% four times in five, though small ones can be far off."}, "notes": ["The gradients are for atoms at rest. Vzz is the tensor's principal value of largest size. A coupling is the size of eQVzz/h, for the isotope's tabulated quadrupole moment Q (Stone, IAEA, INDC(NDS)-0833, 2021). A site's number counts its element's sites in the structure's order.", "Our tests had no ²H, and no ¹⁴N in a molecule. Where water or a CH₃, NH₃ or NH₄ group turns, a measured coupling is an average, and can be far smaller.", "The remaining notes are on the crystal's structure and ground state.", "In a crystal of molecules, the gap in r²SCAN+rVV10 was typically 35 to 45% narrower than by G₀W₀ in our tests."], "caution": "Some of these results are doubtful; see the notes after them.", "values": {"sites": {"C1": {"Vzz_1e21_V_per_m2": 0.58, "asymmetry": 0.25}, "C2": {"Vzz_1e21_V_per_m2": 0.59, "asymmetry": 0.44}, "C3": {"Vzz_1e21_V_per_m2": 0.68, "asymmetry": 0.85}, "C4": {"Vzz_1e21_V_per_m2": -0.77, "asymmetry": 0.8}, "C5": {"Vzz_1e21_V_per_m2": 0.6, "asymmetry": 0.23}, "C6": {"Vzz_1e21_V_per_m2": 3.94, "asymmetry": 0.13}, "C7": {"Vzz_1e21_V_per_m2": 3.96, "asymmetry": 0.15}, "C8": {"Vzz_1e21_V_per_m2": 0.6, "asymmetry": 0.42}, "H1": {"Vzz_1e21_V_per_m2": 2.85, "asymmetry": 0.03, "isotope": "2H", "quadrupole_coupling_size_MHz": 0.197, "highest_NQR_line_MHz": 0.149}, "H2": {"Vzz_1e21_V_per_m2": 2.75, "asymmetry": 0.05, "isotope": "2H", "quadrupole_coupling_size_MHz": 0.19, "highest_NQR_line_MHz": 0.145}, "H3": {"Vzz_1e21_V_per_m2": 2.67, "asymmetry": 0.02, "isotope": "2H", "quadrupole_coupling_size_MHz": 0.185, "highest_NQR_line_MHz": 0.14}, "H4": {"Vzz_1e21_V_per_m2": 2.7, "asymmetry": 0.04, "isotope": "2H", "quadrupole_coupling_size_MHz": 0.187, "highest_NQR_line_MHz": 0.142}, "H5": {"Vzz_1e21_V_per_m2": 2.78, "asymmetry": 0.04, "isotope": "2H", "quadrupole_coupling_size_MHz": 0.192, "highest_NQR_line_MHz": 0.146}, "H6": {"Vzz_1e21_V_per_m2": 2.83, "asymmetry": 0.03, "isotope": "2H", "quadrupole_coupling_size_MHz": 0.195, "highest_NQR_line_MHz": 0.148}, "H7": {"Vzz_1e21_V_per_m2": 2.79, "asymmetry": 0.05, "isotope": "2H", "quadrupole_coupling_size_MHz": 0.193, "highest_NQR_line_MHz": 0.147}, "H8": {"Vzz_1e21_V_per_m2": 2.77, "asymmetry": 0.05, "isotope": "2H", "quadrupole_coupling_size_MHz": 0.191, "highest_NQR_line_MHz": 0.146}, "H9": {"Vzz_1e21_V_per_m2": 2.65, "asymmetry": 0.01, "isotope": "2H", "quadrupole_coupling_size_MHz": 0.183, "highest_NQR_line_MHz": 0.137}, "H10": {"Vzz_1e21_V_per_m2": 2.82, "asymmetry": 0.02, "isotope": "2H", "quadrupole_coupling_size_MHz": 0.195, "highest_NQR_line_MHz": 0.147}, "H11": {"Vzz_1e21_V_per_m2": 2.81, "asymmetry": 0.03, "isotope": "2H", "quadrupole_coupling_size_MHz": 0.194, "highest_NQR_line_MHz": 0.147}, "H12": {"Vzz_1e21_V_per_m2": 2.79, "asymmetry": 0.03, "isotope": "2H", "quadrupole_coupling_size_MHz": 0.193, "highest_NQR_line_MHz": 0.146}, "H13": {"Vzz_1e21_V_per_m2": 2.8, "asymmetry": 0.02, "isotope": "2H", "quadrupole_coupling_size_MHz": 0.194, "highest_NQR_line_MHz": 0.146}, "H14": {"Vzz_1e21_V_per_m2": 2.66, "asymmetry": 0.07, "isotope": "2H", "quadrupole_coupling_size_MHz": 0.184, "highest_NQR_line_MHz": 0.141}, "H15": {"Vzz_1e21_V_per_m2": 2.67, "asymmetry": 0.07, "isotope": "2H", "quadrupole_coupling_size_MHz": 0.184, "highest_NQR_line_MHz": 0.142}, "H16": {"Vzz_1e21_V_per_m2": 2.8, "asymmetry": 0.03, "isotope": "2H", "quadrupole_coupling_size_MHz": 0.193, "highest_NQR_line_MHz": 0.146}, "H17": {"Vzz_1e21_V_per_m2": 2.79, "asymmetry": 0.03, "isotope": "2H", "quadrupole_coupling_size_MHz": 0.193, "highest_NQR_line_MHz": 0.146}, "H18": {"Vzz_1e21_V_per_m2": 2.61, "asymmetry": 0.07, "isotope": "2H", "quadrupole_coupling_size_MHz": 0.18, "highest_NQR_line_MHz": 0.138}, "H19": {"Vzz_1e21_V_per_m2": 2.66, "asymmetry": 0.07, "isotope": "2H", "quadrupole_coupling_size_MHz": 0.184, "highest_NQR_line_MHz": 0.141}, "H20": {"Vzz_1e21_V_per_m2": 2.77, "asymmetry": 0.02, "isotope": "2H", "quadrupole_coupling_size_MHz": 0.191, "highest_NQR_line_MHz": 0.144}, "H21": {"Vzz_1e21_V_per_m2": 2.62, "asymmetry": 0.17, "isotope": "2H", "quadrupole_coupling_size_MHz": 0.181, "highest_NQR_line_MHz": 0.143}, "O1": {"Vzz_1e21_V_per_m2": 12.9, "asymmetry": 0.06, "isotope": "17O", "quadrupole_coupling_size_MHz": 7.99, "highest_NQR_line_MHz": 2.4}, "O2": {"Vzz_1e21_V_per_m2": 13.0, "asymmetry": 0.14, "isotope": "17O", "quadrupole_coupling_size_MHz": 8.03, "highest_NQR_line_MHz": 2.4}, "O3": {"Vzz_1e21_V_per_m2": 14.5, "asymmetry": 0.96, "isotope": "17O", "quadrupole_coupling_size_MHz": 8.95, "highest_NQR_line_MHz": 2.38}, "O4": {"Vzz_1e21_V_per_m2": 13.1, "asymmetry": 0.17, "isotope": "17O", "quadrupole_coupling_size_MHz": 8.12, "highest_NQR_line_MHz": 2.42}, "N": {"Vzz_1e21_V_per_m2": 1.82, "asymmetry": 0.99, "isotope": "14N", "quadrupole_coupling_size_MHz": 0.9, "highest_NQR_line_MHz": 0.897}, "S": {"Vzz_1e21_V_per_m2": 5.28, "asymmetry": 0.15, "isotope": "33S", "quadrupole_coupling_size_MHz": 8.85, "highest_NQR_line_MHz": 4.44}}}, "structure": {"cell": {"a": 8.027, "b": 8.258, "c": 9.656, "alpha": 64.49, "beta": 89.7, "gamma": 75.19}, "sites": [["C", "2i", 0.0545, 0.2801, 0.1983], ["C", "2i", 0.168, 0.2377, 0.8273], ["C", "2i", 0.1699, 0.0627, 0.8095], ["C", "2i", 0.208, 0.3359, 0.2383], ["C", "2i", 0.2446, 0.8881, 0.9612], ["C", "2i", 0.275, 0.0496, 0.681], ["C", "2i", 0.2998, 0.1993, 0.3997], ["C", "2i", 0.341, 0.3392, 0.1242], ["H", "2i", -0.0038, 0.3738, 0.0796], ["H", "2i", 0.0478, 0.7164, 0.7273], ["H", "2i", 0.0367, 0.068, 0.7789], ["H", "2i", 0.0725, 0.1671, 0.505], ["H", "2i", 0.0988, 0.1383, 0.2086], ["H", "2i", 0.0925, 0.244, 0.92], ["H", "2i", 0.1119, 0.366, 0.7224], ["H", "2i", 0.1547, 0.3249, 0.5205], ["H", "2i", 0.163, 0.4751, 0.2339], ["H", "2i", 0.1666, 0.8914, 0.0535], ["H", "2i", 0.2493, 0.7602, 0.9513], ["H", "2i", 0.3001, 0.2353, 0.8572], ["H", "2i", 0.2834, 0.4373, 0.0059], ["H", "2i", 0.2937, 0.9147, 0.6797], ["H", "2i", 0.3414, 0.0576, 0.4102], ["H", "2i", 0.3763, 0.88, 0.998], ["H", "2i", 0.3879, 0.2011, 0.1273], ["H", "2i", 0.4012, 0.0724, 0.6933], ["H", "2i", 0.4116, 0.2387, 0.425], ["H", "2i", 0.4522, 0.3786, 0.1512], ["H", "2i", 0.4649, 0.4516, 0.6479], ["O", "2i", 0.1611, 0.8468, 0.484], ["O", "2i", 0.1752, 0.5664, 0.4543], ["O", "2i", 0.3777, 0.5649, 0.6451], ["O", "2i", 0.4011, 0.724, 0.3687], ["N", "2i", 0.187, 0.1939, 0.5242], ["S", "2i", 0.2722, 0.6812, 0.4778]], "relaxed_in": "r²SCAN+rVV10", "starting_structure": "a measured one from the Crystallography Open Database"}, "ground_state": {"method": "r²SCAN+rVV10", "program": "dft", "energy_above_hull_meV_per_atom": 80, "magnetic_order": "none"}, "notes_on_the_results": {"notes": ["By Löwdin's projections, N's p orbital along the axis of Vzz holds 1.23 electrons, and the two across it 1.36 each on average. These counts move charge from anions to cations, so they compare only between sites with like neighbours, and to about 0.03 electron. In our tests an imbalance of under 0.2 electron followed the gradient poorly.", "Where the asymmetry is near 1, Vzz's sign and axis say little.", "The remaining notes are on the crystal's structure and ground state.", "Its volume ends 6% smaller than in the measured structure from which it began. The calculation leaves out thermal and zero-point expansion."]}, "run_times": {"this_property": ["r²SCAN+rVV10 single point with electric field gradients (70 atoms, 80 k-points): 27 s on 16 vCPUs (AMD EPYC).", "r²SCAN+rVV10 single point (70 atoms, 80 k-points): 39 s on 16 vCPUs (AMD EPYC).", "Together these used 18 vCPU-minutes."]}}